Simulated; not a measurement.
{"formula": "Y2O2(CO3)", "space_group": "Cmcm", "property": "dielectric response", "method": {"name": "r²SCAN perturbation theory, at 0 K", "program": "dft", "known_error": "In our tests against measurements, in r²SCAN, electronic permittivities of main-group and closed-shell compounds were typically 4% too high (65 crystals), and static ones under 20 were 4% off (85, mostly measured at room temperature)."}, "notes": ["The indices and the reflectance, at normal incidence, hold well below the gap and above the vibrations, and the polarisability is by Clausius and Mossotti's relation. A single permittivity is a mean over directions, and the single index and the reflectance follow from the mean electronic permittivity. The principal indices are listed lowest first, and the birefringence is their spread.", "Tensors have x along a and y in the plane of a and b, and a Born tensor is that of the atom at its site's listed position, with a row for each direction of the field. An element's sites are numbered in the structure's order.", "The listed frequencies are harmonic, at Γ and transverse, with each degenerate set given once. Stability away from Γ wasn't calculated.", "The remaining notes are on the crystal's structure and ground state.", "The gap in r²SCAN is typically 20 to 30% too narrow, by our tests."], "caution": "The crystal's structure or ground state is in some doubt; see the notes after the results.", "structure": {"cell": {"a": 3.766, "b": 6.834, "c": 15.062}, "sites": [["Y", "8f", 0, 0.1654, 0.0933], ["C", "4c", 0, 0.428, 0.25], ["O", "4c", 0, 0.2425, 0.25], ["O", "8f", 0, 0.1633, 0.5576], ["O", "8f", 0, 0.4837, 0.6744]], "relaxed_in": "r²SCAN", "starting_structure": "a calculated one, made by putting other elements into a structure from the Materials Project or the Crystallography Open Database and relaxing it with the learned potential PET-OMat"}, "values": {"static_permittivity": 12.1, "electronic_permittivity": 3.47, "ionic_permittivity": 8.65, "refractive_index": 1.86, "principal_refractive_indices": [1.795, 1.891, 1.902], "birefringence": 0.107, "reflectance_below_the_gap": 0.091, "electronic_polarisability_Å3_per_formula_unit": 10.5, "static_permittivity_tensor": [[11.2, 0, 0], [0, 14.0, 0], [0, 0, 11.2]], "electronic_permittivity_tensor": [[3.22, 0, 0], [0, 3.58, 0], [0, 0, 3.62]], "born_charges_e": [{"site": "Y", "mean": 3.76, "tensor": [[3.7, 0, 0], [0, 3.71, 0.13], [0, -0.02, 3.88]]}, {"site": "C", "mean": 2.38, "tensor": [[0.19, 0, 0], [0, 3.11, 0], [0, 0, 3.86]]}, {"site": "O1", "mean": -1.58, "tensor": [[-0.57, 0, 0], [0, -2.25, 0], [0, 0, -1.93]]}, {"site": "O2", "mean": -2.35, "tensor": [[-2.4, 0, 0], [0, -2.44, 0.01], [0, 0.01, -2.2]]}, {"site": "O3", "mean": -1.82, "tensor": [[-1.11, 0, 0], [0, -1.7, -0.69], [0, -0.72, -2.64]]}], "infrared_active_frequencies_cm-1": [77, 156, 163, 173, 234, 286, 293, 368, 374, 382, 452, 576, 673, 759, 848, 1110, 1469, 1481], "permittivity_that_each_adds": [0.0, 0.55, 1.77, 1.4, 1.12, 0.43, 0.62, 1.04, 0.06, 0.8, 0.58, 0.0, 0.01, 0.0, 0.01, 0.01, 0.1, 0.15], "other_optical_frequencies_cm-1": [58, 109, 111, 126, 129, 161, 174, 174, 269, 269, 287, 292, 297, 363, 390, 422, 423, 428, 431, 465, 471, 674, 761, 848, 1110, 1469, 1577], "highest_polar_longitudinal_frequency_cm-1": 1577}, "ground_state": {"method": "r²SCAN", "program": "dft", "energy_above_hull_meV_per_atom": 32, "magnetic_order": "none"}, "notes_on_the_results": {"notes": ["Of the 8.65 that the ions add to the mean permittivity, 1.77 comes from the vibration at 163 cm⁻¹ (kinetic energy 51% O and 40% Y), 1.40 from that at 173 cm⁻¹ (62% O, 23% Y and 15% C) and 1.12 from that at 234 cm⁻¹ (78% O and 17% Y). The lowest vibration that adds 0.1 or more is at 156 cm⁻¹ (68% Y and 29% O), and adds 0.55. The polar vibrations' mean frequency, weighted by what each adds and taken over inverse squares, is 216 cm⁻¹.", "The lowest optical vibration's kinetic energy is 83% Y and 17% O, and the highest one's 71% C and 29% O.", "The structure's symmetry forbids piezoelectricity.", "The remaining notes are on the crystal's structure and ground state.", "The crystal lies 32 meV per atom above another structure of this formula, one built by analogy with a form of La₂CO₅, in space group C2/c."]}, "run_times": {"this_property": ["r²SCAN DFPT Γ-point phonons, permittivity and Born charges with their ground state (16 atoms, 48 k-points, further k-points of its own for the field's response): 25 s on 16 vCPUs (AMD EPYC)."]}}